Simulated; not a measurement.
{"material": "amorphous SiO₂/largely crystalline HfO₂ with an oxide layer of 75% Ti and 25% Eu", "family": "dipole layers between amorphous silica and largely crystalline hafnia", "design": {"dopant": "Eu", "codopant": "Ti", "share": 75}, "added_cations_1e14_per_cm2": {"Eu": 1.81, "Ti": 5.44}, "method": "Learned potentials made this structure. NEP89 quenched the two films, and PET-MAD relaxed them, and then, with every mass set to 25 u, melted the middle of the stack at 5000 K, held it at 3200 K for 4.5 ps, cooled it to 1400 K in 9 ps and then to 100 K, and relaxed it. r²SCAN in VASP at 420 eV (PAW, Γ point, dipole correction) then relaxed it for up to 12 steps, towards 0.12 eV/Å. Atoms tagged 0 stayed where the potentials put them, and those tagged 2 moved as one body. A threshold shift is the vacuum step of a blank, which is the same stack with a layer of HfO₂, less this stack's. The learned potential is poor for open 4f shells, so it melted Y in place of Eu, and only the DFT relaxation tells the two apart. There Eu is trivalent, with its 4f electrons held in the core, so their levels are left out of the gap. Our DFT code has no PAW file of Eu, Gd or Yb with 4f in the core, so VASP calculated these cells. The undoped ones are our DFT code's.", "check_against_measurements": "This method missed its check: for six elements, differences between mean shifts were 0.32 V off, where 0.25 was allowed and predicting no change gives 0.44. That supports a large change's direction, and not its size. The other quantities are unchecked. No measured shift was compared for Eu. Measured with Ti alone, in other stacks: about +0.25 V for 1 nm of its oxide (Maeng et al., Applied Physics Letters 96, 082905, 2010).", "limits": "There is no silicon channel, gate metal or fixed charge, and the layer was put at the interface by hand. The potentials have no explicit long-range electrostatics. PET-MAD's energies favour large dipoles more than r²SCAN's do, so it probably exaggerates differences between layers. The slab's free faces can set its gap. The melt's height is fixed by an assumed volume for each oxide, which the added thickness mostly repeats.", "note": "This is one small glass. Its step scatters from glass to glass by 0.6 to 1.2 V, depending on the layer, so only the mean of many is a prediction. A state's shares are of its weight inside VASP's PAW spheres, and another division would give other shares.", "zero_of_the_shifts": "The blank only adds HfO₂ to HfO₂, which should shift nothing, yet its vacuum step lies 0.26 ± 0.05 V from that of the stack with no layer, for an unknown cause. So the zero of these shifts is unsure by about that much, and those from the blank were mostly more negative than the measured ones. This layer's mean shift is negative from the blank and positive from the stack with no layer, so the calculation doesn't show which way it moves a threshold.", "threshold_shift_of_all_cells_V": {"mean": -0.197, "standard_error": 0.057, "cells": 125, "mean_from_the_stack_with_no_layer": 0.061}, "r2SCAN": {"vacuum_step_hafnia_less_silica_eV": -0.972, "slab_gap_eV": 2.624, "highest_filled_state_shares": {"O": 0.9, "Si": 0.0, "Hf": 0.08, "Ti": 0.02, "Eu": 0.0}, "lowest_empty_state_shares": {"O": 0.08, "Si": 0.0, "Hf": 0.01, "Ti": 0.88, "Eu": 0.02}, "threshold_shift_V": 0.088, "largest_force_left_eV_per_angstrom": 0.09, "dopants": {"Eu": {"effective_coordination_number": 4.66, "oxygen_bond_angstrom": 2.273, "share_of_its_oxygens_on_Si": 0.33, "share_of_its_oxygens_on_Hf": 0.44}, "Ti": {"effective_coordination_number": 4.31, "oxygen_bond_angstrom": 1.873, "share_of_its_oxygens_on_Si": 0.38, "share_of_its_oxygens_on_Hf": 0.38}}, "Si_O_Si_bridges": 43, "oxygens_on_one_Si": 10, "O_O_bonds": 0}, "structure_from_the_learned_potentials": {"cell_angstrom": [10.5, 10.5, 29.0], "elements": "O Si O O O O Si O O O Si O O Si O O Si Si Si O O Si O O O Si Si O Si O O O Si O O Si Si O O Si O Si O Si O O O O Si Si O O Si O O Si O O Si O O O O O O O Si O O O Si O O O Hf O O O O O Hf O O Hf O O Hf O O O Hf O O O Hf O O O Hf O Hf O O O O O O O O O O O Hf O O Hf Hf Hf O O Hf O O Hf Hf Hf Hf Hf Hf Hf O O O Hf Hf Hf O O O O O O Hf O O Ti O O O Eu O O O O O O Ti O O O O Ti Ti O Ti Eu Ti", "tags": "01001000101100110111010010110011010010011000100000010010000101110110111111221222111211221221211221211122211212222211212222212122211111112111121211111111111111111111111", "positions_angstrom": [[7.891, 5.193, 6.449], [9.153, 1.301, 10.733], [6.822, 0.282, 8.179], [1.609, 0.13, 8.129], [1.985, 1.418, 10.332], [0.536, 1.276, 6.008], [8.693, 3.921, 7.113], [8.406, 7.182, 8.15], [1.539, 10.294, 13.95], [0.491, 7.145, 8.043], [8.971, 4.721, 10.21], [7.896, 1.969, 9.947], [2.058, 3.404, 5.499], [9.74, 7.282, 9.089], [9.651, 6.181, 10.229], [7.023, 8.777, 10.007], [4.563, 2.6, 8.388], [1.805, 8.987, 12.957], [3.174, 6.564, 14.16], [7.497, 4.689, 10.88], [5.439, 8.671, 7.882], [8.37, 8.902, 10.928], [3.94, 5.146, 5.36], [1.858, 6.798, 5.77], [2.975, 5.397, 10.092], [4.308, 0.776, 6.059], [6.071, 5.416, 11.052], [8.558, 10.427, 11.288], [6.03, 9.64, 9.033], [7.02, 7.79, 5.976], [2.66, 9.3, 11.653], [3.703, 1.259, 12.329], [7.302, 1.797, 8.445], [9.656, 8.634, 9.946], [4.41, 7.724, 5.614], [0.564, 7.515, 6.446], [4.188, 9.03, 11.116], [9.622, 7.086, 5.818], [4.414, 2.258, 5.31], [3.309, 4.862, 11.587], [5.092, 8.816, 12.457], [1.221, 1.483, 8.932], [6.127, 2.892, 8.485], [3.434, 6.524, 6.096], [10.014, 3.957, 11.146], [3.928, 3.719, 7.433], [5.436, 10.142, 5.702], [4.317, 1.161, 7.651], [8.194, 6.815, 6.57], [3.628, 3.622, 5.844], [8.135, 2.38, 7.161], [2.527, 8.081, 14.147], [0.884, 2.815, 6.428], [3.536, 6.479, 7.706], [10.2, 1.316, 9.481], [1.424, 10.497, 6.508], [8.848, 4.271, 8.674], [2.868, 0.084, 5.771], [5.616, 8.594, 6.265], [2.54, 3.443, 11.907], [0.703, 9.109, 6.189], [6.248, 6.549, 12.171], [4.888, 4.495, 11.712], [4.858, 10.133, 10.083], [10.112, 3.799, 6.34], [4.103, 2.664, 9.907], [3.988, 6.403, 9.272], [1.507, 2.741, 7.944], [5.507, 5.847, 9.565], [0.384, 8.256, 12.768], [3.205, 2.099, 11.097], [3.939, 7.781, 10.107], [1.575, 4.036, 17.482], [4.754, 6.742, 14.431], [10.068, 0.755, 22.16], [8.32, 10.139, 21.874], [6.715, 4.306, 16.175], [6.568, 9.817, 23.685], [8.319, 7.416, 21.681], [8.316, 2.166, 21.674], [1.225, 7.483, 19.615], [10.096, 3.513, 19.647], [8.094, 9.494, 17.662], [4.817, 8.67, 23.262], [9.952, 0.923, 20.011], [10.199, 8.762, 19.109], [1.316, 8.672, 23.266], [1.316, 4.893, 21.876], [7.787, 6.714, 14.518], [4.817, 10.14, 21.871], [8.317, 3.417, 23.26], [6.812, 3.618, 19.199], [8.318, 4.891, 21.874], [7.98, 6.524, 17.866], [5.395, 2.602, 16.344], [3.068, 2.124, 23.63], [3.072, 7.376, 23.638], [4.74, 6.437, 18.091], [6.567, 6.004, 22.165], [2.998, 8.773, 19.487], [8.401, 2.451, 19.629], [8.898, 1.761, 17.771], [4.815, 4.892, 21.875], [6.564, 7.376, 23.633], [6.566, 2.125, 23.628], [10.183, 0.026, 16.015], [2.038, 9.339, 16.805], [4.813, 7.417, 21.678], [4.582, 1.377, 17.792], [4.815, 2.166, 21.674], [10.064, 2.123, 23.633], [1.317, 10.141, 21.873], [3.067, 0.755, 22.159], [1.314, 7.419, 21.684], [10.496, 7.547, 15.371], [1.246, 2.482, 19.548], [8.319, 8.669, 23.264], [3.101, 5.061, 18.406], [3.066, 9.818, 23.686], [1.314, 2.168, 21.676], [4.816, 3.417, 23.26], [10.069, 9.816, 23.689], [10.064, 7.374, 23.642], [3.201, 10.34, 18.242], [10.067, 6.007, 22.168], [0.763, 5.495, 16.352], [1.315, 3.419, 23.262], [6.569, 0.754, 22.158], [3.066, 6.007, 22.167], [9.906, 0.0, 18.126], [2.384, 5.646, 15.229], [3.009, 3.524, 19.722], [3.28, 0.971, 19.994], [8.328, 7.666, 19.452], [4.967, 7.874, 19.556], [4.912, 2.358, 19.571], [6.566, 4.565, 23.688], [6.51, 6.222, 20.017], [9.47, 4.525, 16.156], [10.053, 6.427, 20.075], [6.799, 1.136, 16.055], [10.066, 4.564, 23.69], [6.447, 5.313, 18.165], [3.065, 4.565, 23.69], [0.382, 2.854, 14.276], [6.544, 9.801, 16.701], [9.809, 5.481, 13.539], [8.209, 3.428, 14.019], [6.686, 8.725, 19.842], [9.088, 2.028, 15.648], [5.012, 9.302, 17.797], [8.308, 8.083, 12.342], [6.428, 8.93, 15.169], [1.552, 6.557, 17.846], [2.933, 6.211, 20.057], [1.335, 0.959, 18.186], [6.079, 7.713, 13.586], [4.735, 3.893, 17.867], [9.615, 1.832, 12.195], [6.561, 1.237, 20.037], [3.958, 2.514, 15.146], [9.51, 7.244, 13.594], [9.791, 3.502, 12.939], [2.867, 5.952, 12.686], [8.087, 4.993, 15.064], [2.404, 1.931, 13.892], [0.908, 9.217, 15.491]]}, "structure_after_r2SCAN": {"cell_angstrom": [10.5, 10.5, 29.0], "elements": "O Si O O O O Si O O O Si O O Si O O Si Si Si O O Si O O O Si Si O Si O O O Si O O Si Si O O Si O Si O Si O O O O Si Si O O Si O O Si O O Si O O O O O O O Si O O O Si O O O Hf O O O O O Hf O O Hf O O Hf O O O Hf O O O Hf O O O Hf O Hf O O O O O O O O O O O Hf O O Hf Hf Hf O O Hf O O Hf Hf Hf Hf Hf Hf Hf O O O Hf Hf Hf O O O O O O Hf O O Ti O O O Eu O O O O O O Ti O O O O Ti Ti O Ti Eu Ti", "tags": "01001000101100110111010010110011010010011000100000010010000101110110111111221222111211221221211221211122211212222211212222212122211111112111121211111111111111111111111", "positions_angstrom": [[7.891, 5.193, 6.449], [9.157, 1.363, 10.75], [6.822, 0.282, 8.179], [1.609, 0.13, 8.129], [1.986, 1.412, 10.33], [0.536, 1.276, 6.008], [8.693, 3.921, 7.113], [8.406, 7.182, 8.15], [1.546, 10.312, 13.792], [0.491, 7.145, 8.043], [9.008, 4.726, 10.185], [7.894, 1.994, 9.945], [2.058, 3.404, 5.499], [9.74, 7.282, 9.089], [9.665, 6.195, 10.242], [7.028, 8.799, 9.995], [4.563, 2.6, 8.388], [1.811, 9.005, 12.814], [3.245, 6.607, 14.094], [7.56, 4.691, 10.904], [5.439, 8.671, 7.882], [8.378, 8.959, 10.886], [3.94, 5.146, 5.36], [1.858, 6.798, 5.77], [3.023, 5.38, 10.072], [4.308, 0.776, 6.059], [6.115, 5.404, 11.013], [8.577, 10.47, 11.279], [6.03, 9.64, 9.033], [7.02, 7.79, 5.976], [2.652, 9.294, 11.506], [3.714, 1.226, 12.305], [7.302, 1.797, 8.445], [9.657, 8.656, 9.914], [4.41, 7.724, 5.614], [0.564, 7.515, 6.446], [4.198, 9.04, 11.049], [9.622, 7.086, 5.818], [4.414, 2.258, 5.31], [3.366, 4.84, 11.562], [5.088, 8.878, 12.395], [1.221, 1.483, 8.932], [6.127, 2.892, 8.485], [3.434, 6.524, 6.096], [10.11, 3.904, 11.003], [3.928, 3.719, 7.433], [5.436, 10.142, 5.702], [4.317, 1.161, 7.651], [8.194, 6.815, 6.57], [3.628, 3.622, 5.844], [8.135, 2.38, 7.161], [2.528, 8.095, 14.003], [0.884, 2.815, 6.428], [3.536, 6.479, 7.706], [10.202, 1.343, 9.496], [1.424, 10.497, 6.508], [8.848, 4.271, 8.674], [2.868, 0.084, 5.771], [5.616, 8.594, 6.265], [2.571, 3.438, 11.879], [0.703, 9.109, 6.189], [6.253, 6.589, 12.073], [4.947, 4.471, 11.682], [4.85, 10.161, 10.039], [10.112, 3.799, 6.34], [4.107, 2.653, 9.902], [4.036, 6.377, 9.246], [1.507, 2.741, 7.944], [5.553, 5.796, 9.512], [0.368, 8.324, 12.626], [3.216, 2.077, 11.084], [4.021, 7.757, 10.078], [1.537, 4.166, 17.359], [4.814, 6.83, 14.375], [10.041, 1.079, 21.807], [8.293, 10.463, 21.52], [6.683, 4.482, 15.952], [6.541, 10.141, 23.331], [8.292, 7.739, 21.328], [8.289, 2.49, 21.32], [1.208, 7.753, 19.286], [10.053, 3.766, 19.306], [8.082, 9.741, 17.43], [4.79, 8.994, 22.909], [9.923, 1.193, 19.67], [10.211, 9.022, 18.762], [1.29, 8.995, 22.912], [1.29, 5.217, 21.522], [7.831, 6.837, 14.384], [4.79, 10.464, 21.517], [8.29, 3.741, 22.906], [6.81, 3.871, 18.854], [8.291, 5.214, 21.52], [7.93, 6.798, 17.55], [5.391, 2.838, 16.111], [3.042, 2.448, 23.276], [3.045, 7.7, 23.285], [4.713, 6.696, 17.755], [6.54, 6.328, 21.811], [2.966, 9.062, 19.207], [8.39, 2.699, 19.262], [8.862, 1.95, 17.394], [4.788, 5.216, 21.521], [6.537, 7.7, 23.279], [6.54, 2.449, 23.274], [10.171, 0.044, 15.744], [2.053, 9.508, 16.603], [4.787, 7.741, 21.325], [4.526, 1.636, 17.498], [4.788, 2.49, 21.32], [10.037, 2.447, 23.279], [1.29, 10.465, 21.519], [3.04, 1.079, 21.805], [1.287, 7.743, 21.33], [10.506, 7.552, 15.229], [1.258, 2.823, 19.158], [8.292, 8.993, 22.911], [3.106, 5.332, 18.112], [3.039, 10.141, 23.332], [1.287, 2.492, 21.322], [4.789, 3.741, 22.906], [10.042, 10.14, 23.335], [10.038, 7.698, 23.288], [3.171, 10.615, 17.988], [10.04, 6.331, 21.814], [0.731, 5.584, 16.155], [1.289, 3.743, 22.908], [6.542, 1.078, 21.804], [3.039, 6.331, 21.813], [9.939, 0.268, 17.852], [2.471, 5.72, 15.202], [3.025, 3.844, 19.46], [3.224, 1.292, 19.669], [8.308, 7.964, 19.099], [4.91, 8.118, 19.232], [4.895, 2.653, 19.26], [6.54, 4.889, 23.334], [6.452, 6.475, 19.692], [9.43, 4.706, 16.005], [10.026, 6.73, 19.736], [6.693, 1.28, 15.761], [10.04, 4.888, 23.336], [6.418, 5.585, 17.878], [3.038, 4.889, 23.336], [0.397, 3.025, 14.196], [6.509, 9.982, 16.491], [9.874, 5.571, 13.353], [8.197, 3.578, 13.792], [6.634, 8.956, 19.49], [8.892, 1.879, 15.201], [4.955, 9.553, 17.512], [8.26, 8.161, 12.297], [6.487, 9.058, 14.962], [1.502, 6.72, 17.578], [2.958, 6.531, 19.718], [1.33, 1.22, 17.839], [6.139, 7.797, 13.48], [4.717, 4.149, 17.593], [9.567, 1.881, 12.246], [6.522, 1.518, 19.697], [4.016, 2.879, 14.871], [9.518, 7.32, 13.485], [9.854, 3.646, 12.829], [2.936, 5.945, 12.646], [8.077, 5.092, 14.898], [2.385, 1.976, 13.879], [0.919, 9.244, 15.312]]}, "run_times": ["melt and quench of 2 cells with the learned potential PET-MAD, 64 runs (167 atoms): 2,162 to 5,588 s each on 4 vCPUs (AMD EPYC, Intel Xeon).", "r²SCAN relaxation in VASP, 128 runs (167 atoms): 905 to 18,581 s each on 16 vCPUs (AMD EPYC, Intel Xeon).", "HSE06 single point in VASP, 4 runs (167 atoms): 1,545 to 2,309 s each on 16 vCPUs (AMD EPYC)."]}